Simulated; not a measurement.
{"formula": "Ba3BPS7", "space_group": "Pnma", "property": "relaxed structure and formation energy", "method": {"name": "r²SCAN+rVV10", "program": "dft", "known_error": "On compounds with a large volume per atom in our tests, it missed measured formation enthalpies by 0.06 eV per atom and volumes by 1.7% on average. Its competing phases and elements may have used any of our builds. Put on one zero, their energies agreed within 0.13 meV per atom in nine of ten, but about one magnetic run in fifty ended in another state."}, "notes": ["A learned potential took the relaxation's first steps, and DFT finished it. No distortion of lower symmetry was looked for, except any that an order of spins or orbitals brings, so the crystal may be unstable against one.", "The hull is built from a list of measured and predicted phases of these elements, in the same method. Most of those were relaxed by a learned potential and then loosely by DFT, which in a few left the potential's cell as it was.", "A label such as Ba1 counts that element's sites, in the structure's order.", "Our list of phases has no other structure of this formula, so none was compared.", "The gap in r²SCAN+rVV10 is typically 20 to 30% too narrow, by our tests."], "values": {"formation_energy_eV_per_atom": -1.597, "energy_above_hull_meV_per_atom": 0, "cohesive_energy_eV_per_atom": 4.77, "band_gap_eV": 2.54, "gap_is_direct": true, "least_direct_gap_eV": 2.54, "density_g_per_cm3": 3.67, "volume_Å3_per_atom": 25.55, "magnetic_order": "none", "dimensions_of_bonding": 3, "is_polar": false, "nearest_neighbours_Å": {"B–S": 1.82, "P–S": 2.04, "Ba–S": 3.07}, "neighbours": {"Ba1 and Ba2": "9 S at 3.07 to 3.53 Å", "Ba3": "10 S at 3.09 to 3.46 Å", "B": "3 S (2 at 1.82 and 1 at 1.83 Å)", "P": "4 S (3 at 2.04 and 1 at 2.05 Å)", "S1, S3 and S4": "1 P at 2.04 to 2.05 Å and 4 Ba at 3.07 to 3.46 Å", "S2 and S5": "1 B at 1.82 to 1.83 Å and 4 Ba at 3.09 to 3.53 Å"}, "shortest_distances_of_other_pairs_Å": {"Ba–B": 3.45, "Ba–P": 3.56}, "lowest_mixture_of_other_formulas": [{"formula": "Ba3P2S8", "space_group": "P2_1/c", "share_of_atoms": 0.542, "formation_energy_eV_per_atom": -1.516, "structure_is_from": "the Materials Project"}, {"formula": "Ba7B4S13", "space_group": "C2/c", "share_of_atoms": 0.4, "formation_energy_eV_per_atom": -1.761, "structure_is_from": "the Materials Project"}, {"formula": "BaB2S4", "space_group": "Cc", "share_of_atoms": 0.058, "formation_energy_eV_per_atom": -1.165, "structure_is_from": "the Materials Project"}], "energy_above_that_mixture_meV_per_atom": -3}, "measured": ["Measured at 298 K: a = 8.817 Å, b = 6.591 Å and c = 21.122 Å (Zhou et al., Dalton Transactions, 2023; COD 7714323). The relaxed volume is 0.1% smaller. In the measured cell, the relaxed fractional coordinates put every atom within 0.02 Å of its measured place.", "Measured: volume 25.57 Å³/atom (298 K, diffraction)."], "structure": {"cell": {"a": 8.809, "b": 6.583, "c": 21.145}, "sites": [["Ba", "4c", 0.0054, 0.25, 0.1016], ["Ba", "4c", 0.4125, 0.25, 0.7753], ["Ba", "4c", 0.4891, 0.25, 0.076], ["B", "4c", 0.2599, 0.25, 0.2259], ["P", "4c", 0.2401, 0.25, 0.9433], ["S", "4c", 0.0939, 0.25, 0.8685], ["S", "4c", 0.2067, 0.25, 0.3094], ["S", "4c", 0.4655, 0.25, 0.9189], ["S", "8d", 0.213, 0.5023, 0.998], ["S", "8d", 0.2215, 0.5152, 0.6814]], "relaxed_in": "r²SCAN+rVV10", "before_relaxation": {"source": "a measured one from the Crystallography Open Database", "space_group": "Pnma", "cell": {"a": 8.817, "b": 6.591, "c": 21.122}, "sites": [["Ba", "4c", 0.0047, 0.25, 0.1012], ["Ba", "4c", 0.4143, 0.25, 0.7747], ["Ba", "4c", 0.4883, 0.25, 0.0764], ["B", "4c", 0.2607, 0.25, 0.2261], ["P", "4c", 0.2405, 0.25, 0.943], ["S", "4c", 0.095, 0.25, 0.8686], ["S", "4c", 0.2072, 0.25, 0.3095], ["S", "4c", 0.4649, 0.25, 0.9187], ["S", "8d", 0.2142, 0.501, 0.9974], ["S", "8d", 0.222, 0.5159, 0.6817]]}}, "notes_on_the_results": {"notes": ["Through its 9 S, Ba1 shares faces with 2 Ba, edges with 6 Ba, 1 B and 3 P, and corners with 8 Ba and 1 B. Through its 9 S, Ba2 shares faces with 4 Ba, edges with 4 Ba, 2 B and 1 P, and corners with 7 Ba, 2 B and 1 P. Through its 10 S, Ba3 shares faces with 6 Ba and 1 P, edges with 1 B and 2 P, and corners with 9 Ba and 1 B. Through its 3 S, B shares edges with 4 Ba, and corners with 4 Ba. Through its 4 S, P shares a face with 1 Ba, edges with 6 Ba, and a corner with 1 Ba.", "The formation energy is relative to bcc Ba, α-rhombohedral B, black P (measured enthalpies usually start from red P or else from white P, which lies higher) and orthorhombic S₈.", "The relaxed crystal is itself among the listed phases, and the Materials Project or the COD lists a sample in its space group.", "No moments survive from a start with parallel spins.", "The band gap is direct, at a point near k = (0.19, 0, 0.01). Here k is in the reciprocal axes of the conventional cell."]}, "run_times": {"relaxation_and_ground_state": ["The learned potential PET-MAD, first guess at the structure, which DFT may not use (48 atoms): 13 s on 4 vCPUs (Intel Xeon).", "r²SCAN+rVV10 single point, 2 runs (48 atoms): 17 s (8 k-points, spin-polarised) and 21 s (40 k-points) on 16 vCPUs (AMD EPYC).", "r²SCAN+rVV10 relaxation (48 atoms, 8 k-points, 5 steps): 23 s on 16 vCPUs (AMD EPYC).", "r²SCAN+rVV10 single point with band energies, 5 runs (48 atoms, 12 k-points): from 16 s (bands at 11 k-points) to 58 s (bands at 15 k-points) on 16 vCPUs, summing to 2.4 min.", "Together these used 56 vCPU-minutes."]}}